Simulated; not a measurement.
{"formula": "C16H20FeN14S2", "space_group": "P-1", "property": "electric field gradients and quadrupole couplings", "method": {"name": "r²SCAN+rVV10", "program": "dft", "known_error": "In our tests on 74 crystals, 83 quadrupole couplings of various elements lay typically 10% from the measured ones, and within 25% four times in five, though small ones can be far off."}, "notes": ["The gradients are for atoms at rest. Vzz is the tensor's principal value of largest size. A coupling is the size of eQVzz/h, for the isotope's tabulated quadrupole moment Q (Stone, IAEA, INDC(NDS)-0833, 2021). A site's number counts its element's sites in the structure's order.", "Our tests had no ²H, and no ¹⁴N in a molecule. Where water or a CH₃, NH₃ or NH₄ group turns, a measured coupling is an average, and can be far smaller.", "The remaining notes are on the crystal's structure and ground state.", "The gap in r²SCAN+rVV10 is typically 20 to 30% too narrow, by our tests."], "caution": "Some of these results are doubtful; see the notes after them.", "values": {"sites": {"Fe": {"Vzz_1e21_V_per_m2": -1.9, "asymmetry": 0.27}, "C1": {"Vzz_1e21_V_per_m2": -2.14, "asymmetry": 0.41}, "C2": {"Vzz_1e21_V_per_m2": -2.82, "asymmetry": 0.04}, "C3": {"Vzz_1e21_V_per_m2": -2.18, "asymmetry": 0.18}, "C4": {"Vzz_1e21_V_per_m2": 0.88, "asymmetry": 0.92}, "C5": {"Vzz_1e21_V_per_m2": -2.18, "asymmetry": 0.16}, "C6": {"Vzz_1e21_V_per_m2": 3.68, "asymmetry": 0.21}, "C7": {"Vzz_1e21_V_per_m2": 3.75, "asymmetry": 0.32}, "C8": {"Vzz_1e21_V_per_m2": -2.02, "asymmetry": 0.31}, "N1": {"Vzz_1e21_V_per_m2": -2.12, "asymmetry": 0.04, "Vzz_axis": "towards a neighbouring C", "isotope": "14N", "quadrupole_coupling_size_MHz": 1.05, "highest_NQR_line_MHz": 0.795}, "N2": {"Vzz_1e21_V_per_m2": -4.82, "asymmetry": 0.45, "Vzz_axis": "at 52° to its shortest bond (to C)", "isotope": "14N", "quadrupole_coupling_size_MHz": 2.38, "highest_NQR_line_MHz": 2.05}, "N3": {"Vzz_1e21_V_per_m2": -8.69, "asymmetry": 0.82, "Vzz_axis": "at 34° to its shortest bond (to C)", "isotope": "14N", "quadrupole_coupling_size_MHz": 4.29, "highest_NQR_line_MHz": 4.1}, "N4": {"Vzz_1e21_V_per_m2": -6.03, "asymmetry": 0.62, "Vzz_axis": "at 87° to its shortest bond (to C)", "isotope": "14N", "quadrupole_coupling_size_MHz": 2.98, "highest_NQR_line_MHz": 2.7}, "N5": {"Vzz_1e21_V_per_m2": -4.71, "asymmetry": 0.49, "Vzz_axis": "at 52° to its shortest bond (to C)", "isotope": "14N", "quadrupole_coupling_size_MHz": 2.33, "highest_NQR_line_MHz": 2.03}, "N6": {"Vzz_1e21_V_per_m2": -8.92, "asymmetry": 0.75, "Vzz_axis": "at 34° to its shortest bond (to C)", "isotope": "14N", "quadrupole_coupling_size_MHz": 4.41, "highest_NQR_line_MHz": 4.13}, "N7": {"Vzz_1e21_V_per_m2": -5.82, "asymmetry": 0.66, "Vzz_axis": "at 89° to its shortest bond (to C)", "isotope": "14N", "quadrupole_coupling_size_MHz": 2.87, "highest_NQR_line_MHz": 2.63}, "H1": {"Vzz_1e21_V_per_m2": 2.88, "asymmetry": 0.08, "isotope": "2H", "quadrupole_coupling_size_MHz": 0.199, "highest_NQR_line_MHz": 0.153}, "H2": {"Vzz_1e21_V_per_m2": 2.74, "asymmetry": 0.03, "isotope": "2H", "quadrupole_coupling_size_MHz": 0.19, "highest_NQR_line_MHz": 0.144}, "H3": {"Vzz_1e21_V_per_m2": 2.65, "asymmetry": 0.02, "isotope": "2H", "quadrupole_coupling_size_MHz": 0.183, "highest_NQR_line_MHz": 0.138}, "H4": {"Vzz_1e21_V_per_m2": 2.8, "asymmetry": 0.08, "isotope": "2H", "quadrupole_coupling_size_MHz": 0.193, "highest_NQR_line_MHz": 0.149}, "H5": {"Vzz_1e21_V_per_m2": 2.82, "asymmetry": 0.08, "isotope": "2H", "quadrupole_coupling_size_MHz": 0.195, "highest_NQR_line_MHz": 0.15}, "H6": {"Vzz_1e21_V_per_m2": 2.68, "asymmetry": 0.06, "isotope": "2H", "quadrupole_coupling_size_MHz": 0.185, "highest_NQR_line_MHz": 0.142}, "H7": {"Vzz_1e21_V_per_m2": 2.65, "asymmetry": 0.09, "isotope": "2H", "quadrupole_coupling_size_MHz": 0.183, "highest_NQR_line_MHz": 0.141}, "H8": {"Vzz_1e21_V_per_m2": 2.65, "asymmetry": 0.06, "isotope": "2H", "quadrupole_coupling_size_MHz": 0.183, "highest_NQR_line_MHz": 0.14}, "H9": {"Vzz_1e21_V_per_m2": 2.7, "asymmetry": 0.08, "isotope": "2H", "quadrupole_coupling_size_MHz": 0.186, "highest_NQR_line_MHz": 0.144}, "H10": {"Vzz_1e21_V_per_m2": 2.93, "asymmetry": 0.07, "isotope": "2H", "quadrupole_coupling_size_MHz": 0.203, "highest_NQR_line_MHz": 0.156}, "S": {"Vzz_1e21_V_per_m2": 21.6, "asymmetry": 0.05, "isotope": "33S", "quadrupole_coupling_size_MHz": 36.2, "highest_NQR_line_MHz": 18.1}}}, "structure": {"cell": {"a": 7.714, "b": 8.412, "c": 9.504, "alpha": 76.1, "beta": 70.48, "gamma": 63.5}, "sites": [["Fe", "1a", 0, 0, 0], ["C", "2i", 0.1286, 0.31, 0.8893], ["C", "2i", 0.1574, 0.0232, 0.248], ["C", "2i", 0.1744, 0.1722, 0.7118], ["C", "2i", 0.2258, 0.5021, 0.4166], ["C", "2i", 0.3252, 0.6871, 0.8453], ["C", "2i", 0.3519, 0.3393, 0.5037], ["C", "2i", 0.354, 0.5569, 0.2701], ["C", "2i", 0.4479, 0.7889, 0.9538], ["N", "2i", 0.0831, 0.0327, 0.1547], ["N", "2i", 0.0997, 0.1746, 0.86], ["N", "2i", 0.2144, 0.391, 0.7681], ["N", "2i", 0.2426, 0.3013, 0.6563], ["N", "2i", 0.2717, 0.8144, 0.9305], ["N", "2i", 0.3962, 0.3464, 0.1103], ["N", "2i", 0.4774, 0.4095, 0.1786], ["H", "2i", 0.0915, 0.3448, 1.0008], ["H", "2i", 0.1173, 0.4712, 0.391], ["H", "2i", 0.1443, 0.6164, 0.4826], ["H", "2i", 0.1775, 0.0834, 0.6449], ["H", "2i", 0.2289, 0.6605, 0.8025], ["H", "2i", 0.2584, 0.6653, 0.2055], ["H", "2i", 0.4078, 0.2204, 0.4473], ["H", "2i", 0.4568, 0.6017, 0.288], ["H", "2i", 0.4817, 0.3539, 0.5122], ["H", "2i", 0.4587, 0.8694, 0.0206], ["S", "2i", 0.2678, 1.0018, 0.3738]], "relaxed_in": "r²SCAN+rVV10", "starting_structure": "a measured one from the Crystallography Open Database"}, "ground_state": {"method": "r²SCAN+rVV10", "program": "dft", "energy_above_hull_meV_per_atom": 214, "magnetic_order": "none"}, "notes_on_the_results": {"notes": ["By Löwdin's projections, N3's p orbital along the axis of Vzz holds 1.54 electrons, and the two across it 1.12 each on average; N4's p orbital along the axis of Vzz holds 1.45 electrons, and the two across it 1.14 each on average; N6's p orbital along the axis of Vzz holds 1.55 electrons, and the two across it 1.11 each on average. These counts move charge from anions to cations, so they compare only between sites with like neighbours, and to about 0.03 electron. In our tests such counts followed large changes of a gradient, but not always those of about 10%.", "Where the asymmetry is near 1, Vzz's sign and axis say little.", "The remaining notes are on the crystal's structure and ground state.", "Its volume ends 9% smaller than in the measured structure from which it began. The calculation leaves out thermal and zero-point expansion.", "An atom of Fe has a shortest bond of 1.91 Å, against 2.11 in the starting structure. So it may have ended in a lower spin state than the real crystal's, and then the structure, moments and gap aren't the real one's."]}, "run_times": {"this_property": ["r²SCAN+rVV10 single point with electric field gradients (53 atoms, 80 k-points): 28 s on 16 vCPUs (AMD EPYC).", "r²SCAN+rVV10 single point (53 atoms, 80 k-points): 51 s on 16 vCPUs (AMD EPYC).", "Together these used 21 vCPU-minutes."]}}